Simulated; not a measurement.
{"material": "amorphous SiO₂/largely crystalline HfO₂ with an oxide layer of 75% Rb and 25% Ti", "family": "dipole layers between amorphous silica and largely crystalline hafnia", "design": {"dopant": "Ti", "codopant": "Rb", "share": 75}, "added_cations_1e14_per_cm2": {"Rb": 5.44, "Ti": 1.81}, "method": "Learned potentials made this structure. NEP89 quenched the two films, and PET-MAD relaxed them, and then, with every mass set to 25 u, melted the middle of the stack at 5000 K, held it at 3200 K for 4.5 ps, cooled it to 1400 K in 9 ps and then to 100 K, and relaxed it. r²SCAN at 500 eV (PAW, Γ point, dipole correction) then relaxed it for up to 12 steps, towards 0.12 eV/Å. Atoms tagged 0 stayed where the potentials put them, and those tagged 2 moved as one body. The undoped stacks' and crystalline oxides' values were calculated beforehand in the DFT code, with the same PAW files. A threshold shift is the vacuum step of a blank, which is the same stack with a layer of HfO₂, less this stack's.", "check_against_measurements": "This method missed its check: for six elements, differences between mean shifts were 0.32 V off, where 0.25 was allowed and predicting no change gives 0.44. That supports a large change's direction, and not its size. The other quantities are unchecked. No measured shift was compared for Rb. Measured with Ti alone, in other stacks: about +0.25 V for 1 nm of its oxide (Maeng et al., Applied Physics Letters 96, 082905, 2010).", "limits": "There is no silicon channel, gate metal or fixed charge, and the layer was put at the interface by hand. The potentials have no explicit long-range electrostatics. PET-MAD's energies favour large dipoles more than r²SCAN's do, so it probably exaggerates differences between layers. The slab's free faces can set its gap. The melt's height is fixed by an assumed volume for each oxide, which the added thickness mostly repeats.", "note": "This is one small glass. Its step scatters from glass to glass by 0.6 to 1.2 V, depending on the layer, so only the mean of many is a prediction. A state's shares are as the DFT code divides it among the atoms, and another division would give other shares.", "zero_of_the_shifts": "The blank only adds HfO₂ to HfO₂, which should shift nothing, yet its vacuum step lies 0.26 ± 0.05 V from that of the stack with no layer, for an unknown cause. So the zero of these shifts is unsure by about that much, and those from the blank were mostly more negative than the measured ones.", "threshold_shift_of_all_cells_V": {"mean": -1.564, "standard_error": 0.106, "cells": 126, "mean_from_the_stack_with_no_layer": -1.302}, "r2SCAN": {"vacuum_step_hafnia_less_silica_eV": -0.336, "slab_gap_eV": 3.333, "highest_filled_state_shares": {"O": 0.95, "Si": 0.0, "Hf": 0.05, "Rb": 0.0, "Ti": 0.0}, "lowest_empty_state_shares": {"O": 0.25, "Si": 0.0, "Hf": 0.05, "Rb": 0.0, "Ti": 0.69}, "threshold_shift_V": -0.835, "largest_force_left_eV_per_angstrom": 0.101, "dopants": {"Rb": {"effective_coordination_number": 5.79, "oxygen_bond_angstrom": 2.919, "share_of_its_oxygens_on_Si": 0.47, "share_of_its_oxygens_on_Hf": 0.59}, "Ti": {"effective_coordination_number": 3.98, "oxygen_bond_angstrom": 1.839, "share_of_its_oxygens_on_Si": 0.12, "share_of_its_oxygens_on_Hf": 0.88}}, "Si_O_Si_bridges": 45, "oxygens_on_one_Si": 6, "O_O_bonds": 0}, "structure_from_the_learned_potentials": {"cell_angstrom": [10.5, 10.5, 29.0], "elements": "O O O O O Si Si O O O O O O O Si O O Si O O O Si Si Si Si O O Si O O O Si O Si O O O O O O O Si O O O Si O Si O O Si Si O O Si O Si O O Si Si O O O Si O Si O O Si O Si Hf Hf Hf Hf Hf O O O O Hf O O Hf O Hf Hf Hf O O O O Hf O Hf O O O O O O O O O O O O O O O Hf Hf O Hf O Hf O O O Hf O Hf O O O O Hf O Hf O Hf Hf Hf O O O O O O O O O Hf Rb Rb O O Rb O Rb O O Rb Rb O Ti O Ti", "tags": "111011110011111000011110100010110000011011011000010000010010110001100001212121212122212122111222111222212211211212212212111122111111212212212211111111111111111", "positions_angstrom": [[3.731, 9.05, 12.332], [2.346, 7.759, 10.449], [2.098, 4.648, 10.034], [6.349, 4.383, 5.705], [6.834, 8.873, 9.255], [3.31, 7.579, 11.737], [1.725, 3.74, 11.318], [7.35, 7.25, 11.324], [3.03, 7.819, 6.057], [0.044, 4.913, 8.435], [10.315, 0.341, 9.824], [8.307, 4.004, 12.082], [9.53, 1.342, 12.057], [6.068, 4.984, 11.26], [2.852, 10.354, 11.918], [4.617, 9.996, 6.226], [5.6, 1.878, 5.711], [1.66, 4.864, 8.492], [2.139, 3.711, 7.459], [2.553, 6.796, 12.92], [8.954, 8.932, 12.242], [6.91, 3.634, 11.309], [2.474, 8.958, 9.346], [7.954, 4.515, 5.969], [6.119, 6.477, 10.628], [3.749, 8.804, 8.406], [10.024, 2.492, 7.391], [2.183, 3.877, 5.838], [6.811, 2.87, 9.856], [4.959, 3.397, 7.784], [1.514, 10.366, 12.789], [9.599, 5.013, 12.584], [3.728, 3.622, 5.408], [8.817, 10.15, 6.105], [9.662, 0.844, 5.374], [1.021, 2.878, 5.243], [1.15, 9.013, 8.404], [5.845, 2.733, 12.264], [6.311, 6.294, 9.06], [2.187, 6.271, 7.896], [0.55, 4.291, 12.282], [4.305, 2.445, 11.691], [5.723, 0.973, 8.184], [9.599, 8.301, 9.824], [2.644, 10.287, 10.306], [6.803, 7.678, 8.256], [1.872, 5.429, 5.43], [10.202, 9.527, 8.888], [5.679, 7.827, 7.087], [3.863, 1.053, 12.361], [5.149, 3.364, 6.157], [10.038, 2.383, 5.763], [9.385, 9.998, 7.606], [8.171, 4.303, 7.584], [5.798, 0.552, 6.602], [4.356, 2.287, 10.09], [9.48, 3.697, 8.333], [8.848, 3.365, 5.223], [1.232, 2.271, 10.854], [4.233, 8.568, 6.892], [8.906, 7.723, 11.177], [9.434, 2.936, 9.795], [7.244, 10.468, 6.222], [8.555, 5.945, 5.452], [9.135, 7.288, 6.172], [3.174, 3.552, 12.106], [5.5, 2.398, 8.932], [8.223, 7.359, 7.531], [0.26, 7.228, 6.35], [1.817, 6.752, 6.385], [8.934, 8.699, 5.37], [10.197, 1.728, 10.622], [0.955, 1.406, 23.341], [4.985, 4.741, 19.649], [3.549, 3.156, 22.256], [2.263, 0.08, 18.361], [8.797, 6.656, 22.233], [6.213, 2.86, 19.125], [2.433, 4.905, 21.96], [6.787, 5.35, 19.001], [7.678, 4.907, 21.948], [7.737, 8.959, 18.958], [4.92, 3.16, 23.729], [7.362, 10.151, 23.766], [6.214, 1.405, 23.352], [6.073, 10.087, 19.533], [3.55, 6.658, 22.253], [7.956, 3.672, 18.302], [8.795, 10.156, 22.232], [2.106, 3.154, 23.777], [6.87, 4.223, 16.615], [2.731, 8.321, 15.47], [4.75, 6.776, 16.0], [6.214, 4.906, 23.349], [10.164, 3.156, 23.708], [0.959, 4.904, 23.343], [1.464, 6.089, 15.722], [3.354, 8.629, 18.048], [10.319, 7.826, 17.219], [4.959, 1.412, 21.771], [4.96, 8.406, 21.769], [7.363, 6.656, 23.764], [2.105, 6.657, 23.77], [3.533, 10.222, 20.131], [7.679, 8.406, 21.945], [10.206, 1.41, 21.751], [9.005, 3.1, 20.089], [1.182, 1.694, 18.83], [10.207, 8.41, 21.753], [1.66, 6.621, 18.697], [3.966, 1.076, 17.903], [6.216, 8.404, 23.348], [6.259, 6.084, 17.084], [7.362, 3.157, 23.766], [0.958, 8.407, 23.34], [0.735, 9.674, 19.363], [3.548, 10.159, 22.252], [4.918, 10.159, 23.724], [8.836, 7.388, 19.668], [2.104, 10.157, 23.773], [10.086, 10.2, 13.18], [4.093, 6.623, 20.177], [4.975, 1.389, 19.58], [6.096, 7.837, 18.354], [10.165, 6.657, 23.707], [4.919, 6.658, 23.729], [9.425, 0.272, 14.904], [4.64, 8.497, 19.619], [1.019, 10.398, 16.71], [2.981, 6.83, 17.126], [4.162, 5.291, 17.915], [9.642, 6.19, 16.091], [8.796, 3.157, 22.233], [9.836, 1.343, 19.476], [2.431, 1.409, 21.958], [10.207, 4.905, 21.755], [8.738, 10.265, 20.124], [2.434, 8.41, 21.96], [4.957, 4.911, 21.77], [3.815, 3.113, 20.142], [10.163, 10.162, 23.706], [7.678, 1.406, 21.954], [8.521, 9.705, 17.333], [0.249, 7.822, 19.298], [5.201, 9.572, 15.933], [4.778, 5.194, 13.872], [4.725, 7.0, 11.254], [9.494, 5.235, 14.175], [7.871, 2.536, 14.812], [0.048, 8.438, 14.574], [0.777, 2.679, 16.166], [7.832, 6.899, 16.154], [8.92, 1.965, 17.8], [1.212, 4.23, 19.57], [6.439, 10.188, 11.318], [9.679, 6.368, 11.686], [1.66, 7.456, 14.494], [9.533, 4.785, 17.392], [10.034, 9.537, 16.267]]}, "structure_after_r2SCAN": {"cell_angstrom": [10.5, 10.5, 29.0], "elements": "O O O O O Si Si O O O O O O O Si O O Si O O O Si Si Si Si O O Si O O O Si O Si O O O O O O O Si O O O Si O Si O O Si Si O O Si O Si O O Si Si O O O Si O Si O O Si O Si Hf Hf Hf Hf Hf O O O O Hf O O Hf O Hf Hf Hf O O O O Hf O Hf O O O O O O O O O O O O O O O Hf Hf O Hf O Hf O O O Hf O Hf O O O O Hf O Hf O Hf Hf Hf O O O O O O O O O Hf Rb Rb O O Rb O Rb O O Rb Rb O Ti O Ti", "tags": "111011110011111000011110100010110000011011011000010000010010110001100001212121212122212122111222111222212211211212212212111122111111212212212211111111111111111", "positions_angstrom": [[3.693, 9.071, 12.309], [2.335, 7.781, 10.431], [2.107, 4.657, 10.027], [6.349, 4.383, 5.705], [6.861, 8.865, 9.26], [3.314, 7.594, 11.707], [1.696, 3.754, 11.306], [7.358, 7.131, 11.275], [3.03, 7.819, 6.057], [0.044, 4.913, 8.435], [10.325, 0.35, 9.802], [8.257, 4.098, 12.034], [9.452, 1.38, 11.979], [5.94, 4.947, 11.21], [2.816, 10.37, 11.882], [4.617, 9.996, 6.226], [5.6, 1.878, 5.711], [1.66, 4.864, 8.492], [2.139, 3.711, 7.459], [2.563, 6.775, 12.857], [8.813, 8.964, 12.145], [6.863, 3.649, 11.306], [2.472, 8.978, 9.338], [7.954, 4.515, 5.969], [6.081, 6.439, 10.598], [3.749, 8.804, 8.406], [10.024, 2.492, 7.391], [2.183, 3.877, 5.838], [6.79, 2.863, 9.857], [4.959, 3.397, 7.784], [1.437, 10.357, 12.671], [9.574, 5.082, 12.524], [3.728, 3.622, 5.408], [8.817, 10.15, 6.105], [9.662, 0.844, 5.374], [1.021, 2.878, 5.243], [1.15, 9.013, 8.404], [5.813, 2.732, 12.267], [6.288, 6.293, 9.025], [2.187, 6.271, 7.896], [0.506, 4.305, 12.248], [4.272, 2.462, 11.688], [5.723, 0.973, 8.184], [9.599, 8.299, 9.788], [2.668, 10.318, 10.262], [6.803, 7.678, 8.256], [1.872, 5.429, 5.43], [10.202, 9.527, 8.888], [5.679, 7.827, 7.087], [3.806, 1.077, 12.359], [5.149, 3.364, 6.157], [10.038, 2.383, 5.763], [9.385, 9.998, 7.606], [8.171, 4.303, 7.584], [5.798, 0.552, 6.602], [4.333, 2.287, 10.087], [9.48, 3.697, 8.333], [8.848, 3.365, 5.223], [1.209, 2.29, 10.82], [4.233, 8.568, 6.892], [8.862, 7.728, 11.12], [9.405, 2.947, 9.777], [7.244, 10.468, 6.222], [8.555, 5.945, 5.452], [9.135, 7.288, 6.172], [3.135, 3.561, 12.11], [5.485, 2.397, 8.94], [8.223, 7.359, 7.531], [0.26, 7.228, 6.35], [1.817, 6.752, 6.385], [8.934, 8.699, 5.37], [10.177, 1.744, 10.588], [0.92, 1.863, 23.024], [4.935, 5.164, 19.354], [3.514, 3.613, 21.94], [2.212, 0.521, 18.027], [8.762, 7.113, 21.916], [6.159, 3.29, 18.858], [2.398, 5.361, 21.644], [6.738, 5.781, 18.71], [7.643, 5.364, 21.632], [7.678, 9.361, 18.755], [4.885, 3.617, 23.413], [7.327, 10.607, 23.45], [6.179, 1.861, 23.036], [6.02, 10.539, 19.243], [3.515, 7.114, 21.937], [7.896, 4.099, 18.042], [8.76, 10.612, 21.915], [2.071, 3.61, 23.461], [6.814, 4.646, 16.32], [2.637, 8.592, 15.217], [4.696, 7.175, 15.767], [6.179, 5.362, 23.033], [10.129, 3.612, 23.391], [0.924, 5.36, 23.026], [1.435, 6.352, 15.627], [3.334, 9.087, 17.727], [10.284, 8.158, 17.056], [4.924, 1.869, 21.454], [4.925, 8.863, 21.453], [7.328, 7.113, 23.447], [2.07, 7.113, 23.453], [3.464, 10.684, 19.809], [7.644, 8.862, 21.629], [10.171, 1.866, 21.435], [8.972, 3.531, 19.772], [1.113, 2.138, 18.428], [10.172, 8.867, 21.436], [1.647, 7.142, 18.576], [3.916, 1.518, 17.563], [6.181, 8.86, 23.031], [6.242, 6.526, 16.81], [7.327, 3.614, 23.449], [0.923, 8.864, 23.024], [0.674, 10.151, 19.061], [3.512, 10.616, 21.936], [4.883, 10.616, 23.408], [8.798, 7.799, 19.461], [2.069, 10.613, 23.457], [9.995, 10.212, 13.063], [4.078, 7.079, 19.848], [4.902, 1.835, 19.27], [6.057, 8.269, 18.078], [10.13, 7.114, 23.391], [4.884, 7.114, 23.413], [9.288, 0.391, 14.698], [4.594, 8.958, 19.313], [1.004, 10.731, 16.378], [2.93, 7.226, 16.949], [4.063, 5.651, 17.636], [9.599, 6.556, 15.892], [8.761, 3.614, 21.916], [9.792, 1.774, 19.149], [2.396, 1.865, 21.641], [10.172, 5.361, 21.438], [8.705, 10.71, 19.837], [2.399, 8.866, 21.643], [4.922, 5.367, 21.453], [3.754, 3.546, 19.828], [10.128, 10.618, 23.39], [7.643, 1.862, 21.638], [8.499, 10.089, 17.159], [0.222, 8.294, 19.211], [5.113, 9.925, 15.621], [4.676, 5.132, 14.01], [4.733, 7.064, 11.201], [9.483, 5.38, 14.094], [7.74, 2.614, 14.786], [-0.052, 8.526, 14.427], [0.656, 3.088, 15.819], [7.818, 7.328, 15.898], [8.819, 2.372, 17.493], [1.172, 4.668, 19.227], [6.388, 10.213, 11.286], [9.717, 6.422, 11.616], [1.61, 7.615, 14.313], [9.492, 5.19, 17.212], [9.999, 9.8, 16.124]]}, "run_times": ["melt and quench of 2 cells with the learned potential PET-MAD, 64 runs (159 atoms): 2,963 to 5,869 s each on 4 vCPUs (AMD EPYC, Intel Xeon).", "r²SCAN relaxation, 126 runs (159 atoms): 98 to 1,283 s each on 16 vCPUs (AMD EPYC, Intel Xeon).", "HSE06 single point, 4 runs (159 atoms): 597 to 708 s each on 16 vCPUs (AMD EPYC)."]}